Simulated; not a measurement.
{"formula": "ZrNbTe4", "space_group": "P2/m", "property": "one free layer's structure and bands, and the energy to peel it off the crystal", "method": {"name": "r²SCAN+rVV10", "program": "dft", "known_error": "In our tests its exfoliation energies lay within the wide scatter of measurements for three crystals and 35% under the one measurement for a fourth, and of gapless layers only graphene has been compared, whose work function it put 0.3 eV too low."}, "notes": ["The layer's values leave out spin–orbit coupling.", "The shortest contact between the crystal's layers is Te–Te.", "The layer was relaxed with about 14 Å of vacuum between its images, keeping its symmetry, and wasn't tested for distortions or unstable vibrations. Its cell is converged to about 0.3% by its stress, with any steps made between relaxations in fixed cells.", "The space group and the ground state are the bulk crystal's, as are the sizes of the errors in the later notes, though their warnings about the method hold for the layer too."], "caution": "Some of these results are doubtful; see the notes after them.", "structure": {"free_layer": {"layer_group_in_its_standard_setting": "p2/m11", "cell": {"a": 3.823, "b": 6.628, "gamma": 90.0}, "columns": ["element", "x", "y", "height_Å"], "atoms": [["Zr", 0.0, 0.0, 0.0], ["Nb", 0.5, 0.5, 0.0], ["Te", 0.5, 0.8263, -1.822], ["Te", 0.0, 0.3397, -1.788], ["Te", 0.0, 0.6603, 1.788], ["Te", 0.5, 0.1737, 1.822]], "relaxed_in": "r²SCAN+rVV10"}, "bulk_crystal": {"cell": {"a": 6.639, "b": 3.825, "c": 6.776, "beta": 89.92}, "sites": [["Zr", "1a", 0, 0, 0], ["Nb", "1e", 0.5, 0.5, 0], ["Te", "2m", 0.3402, 0, 0.7367], ["Te", "2n", 0.1733, 0.5, 0.2682]], "relaxed_in": "r²SCAN+rVV10", "starting_structure": "a calculated one from the Alexandria database"}}, "values": {"exfoliation_energy_meV_per_Å2": 24.0, "exfoliation_energy_meV_per_atom": 102, "layer_band_gap_eV": 0.0, "layer_states_at_fermi_level_per_eV_per_atom": 0.51, "layer_work_function_eV": 4.78, "layer_magnetic_order": "none", "layer_thickness_between_outermost_nuclei_Å": 3.64, "layer_strain_when_freed_percent": {"least": -0.2, "greatest": -0.1}, "layer_spacing_in_the_crystal_Å": 6.78, "shortest_contact_between_layers_Å": 3.84}, "ground_state": {"method": "r²SCAN+rVV10", "program": "dft", "energy_above_hull_meV_per_atom": 45, "magnetic_order": "ferromagnetic", "kind_of_order_is_decided_in_this_method": false}, "notes_on_the_results": {"notes": ["The crystal's moments died in the free layer, and its values are without them. A run can lose moments even where they would lower its energy, so the layer may still be magnetic.", "The remaining notes are on the crystal's structure and ground state.", "The magnetic order is undecided, since the lowest states are too close to rank with confidence. DFT often gives a metal weak moments that the real one lacks, so this one's may not be real."]}, "run_times": {"this_property": ["r²SCAN+rVV10 single point, 17 runs (6 atoms, spin-polarised): from 13 s (135 k-points, cell with vacuum) to 2.6 min (1,350 k-points) on 16 vCPUs, summing to 16 min.", "r²SCAN+rVV10 single point (6 atoms, 135 k-points, cell with vacuum): 22 s on 4 vCPUs (AMD EPYC).", "r²SCAN+rVV10 relaxation in a fixed cell, 4 runs (6 atoms, 135 k-points, cell with vacuum, 4 steps): 7 to 12 s each on 16 vCPUs (AMD EPYC), summing to 43 s.", "r²SCAN+rVV10 single point with band energies (6 atoms, 135 k-points, bands at 150 k-points, cell with vacuum): 13 s on 16 vCPUs (AMD EPYC).", "Together these used 4.7 vCPU-hours."]}}